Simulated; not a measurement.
{"formula": "Mn2HfTaO8", "space_group": "Cmmm", "property": "lattice thermal conductivity", "of": {"temperature_K": 300}, "method": {"name": "harmonic phonons by finite displacements in r²SCAN+U", "program": "Our DFT code for the forces and phonopy 4.13 for the interpolation, with our own scripts for the force constants and sums", "known_error": "In our tests of r²SCAN, 11 of 136 crystals with a measured structure had an imaginary mode, and in 7 crystals whose lowest mode was at 20i to 73i cm⁻¹, VASP's lay within 9 cm⁻¹ of it."}, "notes": ["The electrons are smeared by 0.15 eV, which weakens any anomaly that comes from the Fermi surface.", "r²SCAN can invent an imaginary mode in a magnetic metal: in our test it gave a stable ferromagnet (hcp Co) a large one, in two programs.", "The k-points can move a metal's low modes far: in our tests a denser mesh raised one by half in one metal, and made a large imaginary one real in another.", "Wavevectors q are in the reciprocal axes of the conventional cell.", "The values leave out spin–orbit coupling.", "The remaining notes are on the crystal's structure and ground state.", "r²SCAN+U can choose the wrong magnetic order, or give one to a crystal that really has none."], "caution": "Some of these results are doubtful; see the notes after them.", "values": {"conductivity_W_per_m_K": null}, "structure": {"cell": {"a": 6.535, "b": 6.656, "c": 6.093}, "sites": [["Mn", "4k", 0, 0, 0.2502], ["Hf", "2b", 0.5, 0, 0], ["Ta", "2c", 0.5, 0, 0.5], ["O", "4g", 0.1827, 0, 0], ["O", "4h", 0.1909, 0, 0.5], ["O", "8n", 0, 0.3025, 0.26]], "relaxed_in": "r²SCAN+U (U = 1.7 eV on Mn)", "starting_structure": "a calculated one from the Alexandria database"}, "ground_state": {"method": "r²SCAN+U", "program": "our DFT code", "energy_above_hull_meV_per_atom": 71, "magnetic_order": "antiferromagnetic"}, "notes_on_the_results": {"notes": ["No conductivity was calculated, since the Boltzmann equation needs every phonon to be real.", "The imaginary modes weren't calculated again with more k-points, although too few can make one where the bands are steep.", "There are imaginary modes at 3 of the 6 wavevectors that were calculated. The lowest calculated mode is 721i cm⁻¹ at q = (1/2, 1/2, 1/2). It has 97% of its kinetic energy on O. O moves furthest. So the crystal, as calculated, would distort at 0 K.", "With a Hubbard U, so large an imaginary mode probably means that the electrons' calculated state is itself unstable, or nearly so, to an order of charges or orbitals that its cell or symmetry leaves out. It then doesn't show that the real crystal distorts. So none of its frequencies counts as a value.", "The remaining notes are on the crystal's structure and ground state.", "The ground state's Fermi level lies about 0.7 eV above a gap of about 0.5 eV, with 2 electrons between them for every 24 atoms.", "The crystal comes out as a metal with its U, which suits insulators: a U favours moments, and an order of charges or orbitals that would open a gap can be missed."]}, "run_times": {"this_property": ["Our DFT code, r²SCAN+U single point, 55 runs (spin-polarised): from 36 s (24 atoms, 256 k-points) to 10 min (48 atoms, 128 k-points) on 16 vCPUs, summing to 2.8 h.", "phonopy, phonon spectrum and thermal properties from given force constants (12 atoms): 2 s on 4 vCPUs (AMD EPYC).", "phonopy, phonon density of states from given force constants (12 atoms): 2 s on 4 vCPUs (AMD EPYC).", "Together these used 45 vCPU-hours."]}}